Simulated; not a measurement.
{"formula": "Ga2S3", "space_group": "Cm", "property": "Bader charges", "method": {"name": "r²SCAN+rVV10, with Bader's analysis of the density", "program": "our DFT code", "known_error": "In our tests on over 100 crystals, our DFT code's and VASP's mean charges of an element differed by 0.01 e in the median, and by about 0.3 e at most, in perchlorates, where our DFT code's match a calculation with all the electrons."}, "notes": ["Sites are numbered by element in the order of the structure's list, and are given only where an element's atoms differ by 0.05 e or more.", "A Bader charge is not an oxidation state: in a salt it's usually smaller, and in an alloy it also counts how the atoms share the space.", "Our own script averages the atoms' charges, and gives any maximum of the density on a bond between two like atoms of a non-metal or metalloid to those atoms.", "The remaining notes are on the crystal's structure and ground state.", "The gap in r²SCAN+rVV10 is typically 20 to 30% too narrow, by our tests."], "caution": "The crystal's structure or ground state is in some doubt; see the notes after the results.", "structure": {"cell": {"a": 15.758, "b": 3.666, "c": 8.907, "beta": 114.42}, "sites": [["Ga", "2a", 0, 0, 0], ["Ga", "2a", 0.0603, 0, 0.418], ["Ga", "2a", 0.296, 0, 0.6751], ["Ga", "2a", 0.6419, 0, 0.8133], ["S", "2a", 0.1999, 0, 0.4146], ["S", "2a", 0.2399, 0, 0.8783], ["S", "2a", 0.5289, 0, 0.5553], ["S", "2a", 0.5967, 0, 0.0264], ["S", "2a", 0.8942, 0, 0.7275], ["S", "2a", 0.9368, 0, 0.1767]], "relaxed_in": "r²SCAN+rVV10", "starting_structure": "a calculated one from the Alexandria database"}, "values": {"mean_charges_e": {"Ga": 1.3, "S": -0.87}, "charges_of_unlike_sites_e": {"S1": -0.84, "S2": -0.87, "S3": -0.88, "S4": -0.88, "S5": -0.9, "S6": -0.84}, "mean_basin_volumes_Å3": {"Ga": 12.4, "S": 28.9}}, "ground_state": {"method": "r²SCAN+rVV10", "program": "our DFT code", "energy_above_hull_meV_per_atom": 21, "magnetic_order": "none"}, "notes_on_the_results": {"notes": ["The basins leave out 5% of the cell, where the density is under 0.001 electrons per bohr³.", "The remaining notes are on the crystal's structure and ground state.", "The crystal lies 21 meV per atom above another structure of this formula, a measured one (COD 8101056) in space group Cc."]}, "run_times": {"this_property": ["Our DFT code, r²SCAN+rVV10 single point with Bader charges (10 atoms, 160 k-points): 39 s on 4 vCPUs (AMD EPYC)."]}}